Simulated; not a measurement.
{"formula": "Ba3Zn4Si2", "space_group": "C2/m", "property": "magnetic ground state among collinear orders", "method": {"name": "r²SCAN", "program": "dft", "known_error": "On metals with no moment on V to Ni or in an f shell in our tests, it told rightly whether a magnet has a net moment or is an antiferromagnet in 4 of 7, gave moments to 7 of 18 that have no magnetic order, and made weak magnets' moments several times too large. Its competing phases and elements may have used any of our builds. Put on one zero, their energies agreed within 0.13 meV per atom in nine of ten, but about one magnetic run in fifty ended in another state."}, "notes": ["The moments are spins alone, and a site's is that within a sphere whose radius is about 0.4 of its atom's shortest bond.", "A label such as Ba1 counts that element's sites, in the structure's order.", "The polarisation is averaged over about 0.1 eV."], "caution": "Some of these results are doubtful; see the notes after them.", "structure": {"cell": {"a": 12.464, "b": 4.342, "c": 9.163, "beta": 96}, "sites": [["Ba", "2a", 0, 0, 0], ["Ba", "4i", 0.3377, 0, 0.3395], ["Zn", "4i", 0.0595, 0, 0.3818], ["Zn", "4i", 0.2791, 0, 0.9341], ["Si", "4i", 0.3867, 0, 0.7201]], "relaxed_in": "r²SCAN", "starting_structure": "a calculated one from the Alexandria database"}, "values": {"magnetic_order": "ferromagnetic", "kind_of_order_is_decided_in_this_method": false, "net_moment_μB_per_formula_unit": 0.66, "magnetisation_T": 0.031, "site_moments_μB": {"Ba1": 0.06, "Ba2": 0.03}, "spin_polarisation_at_fermi_level_percent": 0, "list_of_orders": [{"order": "parallel spins", "energy_meV_per_magnetic_atom": 0}, {"order": "no moments", "energy_meV_per_magnetic_atom": 3.6}]}, "ground_state": {"method": "r²SCAN", "program": "dft", "energy_above_hull_meV_per_atom": 30}, "notes_on_the_results": {"notes": ["By their coarse meshes of k-points, the list's energies can be several meV off.", "The magnetic order is undecided, since the lowest states are too close to rank with confidence. One of them has no moments, and the values are for another. DFT often gives a metal weak moments that the real one lacks, so this one's may not be real.", "No state is clearly lower than this one, of those found from seven collinear starts. The list's distances and energies, per Ba, are from rougher runs with fewer k-points, on the structure relaxed from parallel spins. With the two compared states relaxed and with the full k-points, the best other state lies 1.1 meV per Ba higher. Most of the moment lies outside the spheres of the atoms that count as magnetic, so these energies aren't couplings between those atoms' spins. One rougher run, whose opposed spins are slight within the atomic spheres, ended 2.2 meV per Ba above parallel spins, and isn't counted among the other states."]}}